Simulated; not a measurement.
{"step": "HN(CH3)2* → N(CH3)2* + H*", "face": "RhAl(110)", "about": "Part of a network of reactions for the thermal atomic layer deposition of RhAl on itself. The slab was cut from the crystal at rev-vdW-DF2's lattice (a = 2.990 Å), and is 6.4 Å thick, with its lowest 50% of atoms held and Al and Rh outermost. In rev-vdW-DF2 it had the lowest surface energy of 8 endings of 5 low-index faces that aren't polar, each in its smallest cell, at chemical potentials midway between those of the film's equilibria with its two neighbouring solids. In rev-vdW-DF2's tests of this slab with Cl, CO and an adatom, a finer k-mesh than the energies' moved an energy of adsorption by up to 0.04 eV (2.3%), a wider cell (where the site was the same) by 0.009 eV (0.5%), and more held layers by 0.06 eV (3.7%), where the percentages are of those energies' mean size.", "method": "Plane-wave PAW DFT in our DFT code. rev-vdW-DF2 made the structures and vibrations, from starts that learned potentials proposed, and r²SCAN+rVV10, optB88-vdW and RPBE are single points on those structures. optB88-vdW is close kin to rev-vdW-DF2, so their agreement shows little, and RPBE has no dispersion, so it binds large fragments too weakly. A star marks what is adsorbed. Each fragment is alone in its cell on a clean face, where a film that grows is crowded and rough. Energies are electronic, with no zero-point energy unless they say so. The slab is Al32Rh32, with its lowest 32 atoms held, in a cell of 1.01 nm² by 22.5 Å, with a dipole correction. Its k-mesh is 2×2 shifted for structures and 3×3 for energies, which are extrapolated from a Gaussian smearing of 0.2 eV. Each energy had a search for lower electronic states. rev-vdW-DF2's also tested for a magnet, and the other methods have spin only where it found one. Wavenumbers are with the slab held still, so by the reduced mass the stretch of a bond to one of its atoms is too low, by up to about half where that atom is much the lighter. Reactants and products are each at their lowest found, and apart, from runs that aren't among those timed here. Free molecules and solids were relaxed in rev-vdW-DF2 too, in cells and meshes of their own, and each method has one cutoff for them and the slab. Atoms count as bonded within 1.22 times the sum of their covalent radii plus 0.1 Å, and hollows of different stacking aren't told apart.", "search": "The learned potential PET-MAD began 18 scans and 40 guesses with the bonds half made, and refined the lowest, which it also tried at 24 other places. Another learned potential climbed from 32 copies of the lowest tops. DFT tried 1 of the lowest paths, and a lower one may exist. Moves between sites and conformers are taken to be faster than the step. One calculator jumped between all these structures, which is the likely cause of any warning on its trajectory's energy.", "known_errors": ["Against 15 barriers of small molecules on Ru, Rh, Ir and NiAl, derived from measurements (three are those of functionals that match molecular beams, one of them RPBE), the mean absolute error was 0.41 eV (46% of the mean size) in rev-vdW-DF2, 0.50 (55%) in r²SCAN+rVV10, 0.35 (39%) in optB88-vdW and 0.16 (18%) in RPBE. On average rev-vdW-DF2 put the 7 from the gas 0.56 eV (77%) too low, the 5 splittings on the surface 0.29 eV (31%) too low and the 3 recombinations 0.28 eV (22%) too high. In rev-vdW-DF2, 29 differences between them of over 0.2 eV (0.87 on average) were 58% off, and 86% had the right sign. So rev-vdW-DF2 missed our pass mark (0.2 eV and 25%, with differences under 50% off and 85% right in sign). RPBE met it. Trends between faces are barely tested. No measured case had a halogen, a precursor or a large ligand, or was on Mo or a silicide.", "A random 162 steps were searched again on PET-MAD alone, about three times as hard and from another seed. In rev-vdW-DF2 its top was over 0.1 eV lower (about 14% of a typical barrier) in 24, and that much higher in 11. Only 10 of the lower ones were converged saddles that lead to the products, and those were at most 0.5 eV lower.", "As a test of the program alone, VASP made r²SCAN+rVV10 single points on the same structures for 1099 steps of smaller fragments without spin. Its barriers differed from our DFT code's by a mean 0.004 eV (0.6% of their mean size), and by at most 0.03."], "outcome": "The top is a saddle that was converged on DFT's forces, with a negative curvature along its mode. DFT relaxations from its two sides gave the structures before and after it. Those could stop at 0.05 eV/Å, so either may be a shelf and no true minimum.", "top_above_the_reactants_eV": {"rev-vdW-DF2": 0.99, "r²SCAN+rVV10": 1.06, "optB88-vdW": 1.01, "RPBE": 1.1, "range": "0.11 eV, 11% of their mean size (0.07 eV without RPBE)"}, "top_above_the_free_molecule_eV": {"rev-vdW-DF2": -0.12, "r²SCAN+rVV10": -0.14, "optB88-vdW": -0.16, "RPBE": 0.74, "range": "0.90 eV, 310% of their mean size (0.04 eV without RPBE)", "signs": "differ, but only by RPBE's"}, "reaction_energy_eV": {"rev-vdW-DF2": 0.07, "r²SCAN+rVV10": -0.02, "optB88-vdW": 0.15, "RPBE": 0.37, "range": "0.39 eV, 256% of their mean size (0.17 eV without RPBE)", "signs": "too near zero to tell"}, "rates": {"about": "By transition-state theory, at kT/h over the highest in free energy of the top and the two sides, with no tunnelling, diffusion or count of equivalent paths. Where two fragments meet, a constant is per site, and is to be multiplied by both coverages. The adsorbate's atoms vibrate harmonically on a rigid slab, with imaginary modes and those under 50 cm⁻¹ raised to that, which understates the entropy of what is loosely bound.", "°C": [200, 300, 400], "forward": {"rev-vdW-DF2_zero_point_change_to_the_top_eV": -0.26, "rev-vdW-DF2_prefactor_over_the_top_at_300_°C_per_s": "4.6e+12", "log10_rate_constant_per_s": {"rev-vdW-DF2": [4.8, 6.3, 7.3], "r²SCAN+rVV10": [4.0, 5.6, 6.7], "optB88-vdW": [4.6, 6.1, 7.1], "RPBE": [3.7, 5.3, 6.5], "range": [1.1, 1.0, 0.8], "range_without_RPBE": [0.8, 0.7, 0.6]}}, "backward": {"rev-vdW-DF2_zero_point_change_to_the_top_eV": -0.05, "rev-vdW-DF2_prefactor_over_the_top_at_300_°C_per_s": "3.5e+13", "log10_rate_constant_per_s": {"rev-vdW-DF2": [4.2, 5.9, 7.1], "r²SCAN+rVV10": [2.4, 4.4, 5.8], "optB88-vdW": [4.7, 6.3, 7.5], "RPBE": [6.2, 7.5, 8.5], "range": [3.8, 3.1, 2.7], "range_without_RPBE": [2.3, 1.9, 1.7]}}, "from_the_gas": {"about": "Of an ideal gas that is trapped at every collision, and then either leaves or takes this step, on 15 sites a nm².", "collisions_per_site_and_s_at_10_Pa": [12000.0, 11000.0, 10000.0], "log10_chance_per_collision": {"rev-vdW-DF2": [-1.2, -1.5, -1.8], "r²SCAN+rVV10": [-1.0, -1.4, -1.6], "optB88-vdW": [-0.8, -1.2, -1.5], "RPBE": [-10.3, -9.1, -8.2], "range": [9.5, 7.9, 6.7], "range_without_RPBE": [0.4, 0.3, 0.3]}}}, "in_rev-vdW-DF2": {"apart": {"HN(CH3)2*": "N to 1 Al", "N(CH3)2*": "N to 1 Al and 1 Rh", "H*": "H to 1 Al and 2 Rh"}, "along_the_path": {"before": {"eV_against_the_top_on_the_structures_mesh": -0.97, "parting_N5–H6_Å": 1.03, "bonded": "N to 1 Al"}, "top": {"eV_against_the_top_on_the_structures_mesh": 0.0, "parting_N5–H6_Å": 1.67, "bonded": "N to 1 Al; H to 1 Rh"}, "after": {"eV_against_the_top_on_the_structures_mesh": -0.79, "parting_N5–H6_Å": 3.21, "bonded": "N to 1 Al and 1 Rh; H to 1 Rh"}}, "at_the_top": {"bonds_to_the_slab_Å": {"N5–Al(s)": [1.93], "H6–Rh(s)": [1.73]}, "own_bonds_Å": {"C1–N5": 1.45, "N5–C7": 1.45}, "bader_charge_e": -0.52, "bader_charges_e": {"C1": 0.33, "N5": -1.21, "C7": 0.33}, "work_function_eV": {"clean": 5.05, "with_it": 4.46}, "d_band_centre_of_the_bonded_atoms_when_clean_eV": -1.61, "largest_move_of_a_slab_atom_Å": 0.29, "wavenumbers_cm-1": "480i 70 94 104 203 212 233 250 385 484 673 901 1023 1056 1075 1118 1149 1206 1373 1387 1398 1409 1423 1442 2828 2870 2905 2918 2931 2945", "structure_Å": "C1 0.00 0.00 3.03; H2 0.76 0.09 3.83; H3 0.00 0.93 2.44; H4 -0.99 -0.08 3.51; N5 0.26 -1.14 2.18; H6 1.69 -0.92 1.33; C7 0.43 -2.38 2.93; H8 0.78 -3.18 2.25; H9 1.18 -2.26 3.74; H10 -0.52 -2.71 3.38; Al(s) -0.11 -1.17 0.29; Rh(s) 2.52 -1.17 -0.16"}}, "notes": ["No barrier was sought between the gas and its adsorbed state."], "run_times": ["a search for a fragment's poses with the learned potential PET-MAD (74 atoms): 271 s on 16 vCPUs (AMD EPYC).", "a search for a step's saddles with the learned potential PET-MAD (74 atoms): 837 s on 16 vCPUs (Intel Xeon).", "rev-vdW-DF2 search for a saddle and its ends in our DFT code, with the learned potential PET-MAD choosing the steps (74 atoms): 1,683 s on 16 vCPUs (Intel Xeon).", "rev-vdW-DF2 relaxation of a slab in our DFT code (64 atoms): 21 s on 16 vCPUs (AMD EPYC).", "rev-vdW-DF2 single point on a slab in our DFT code, with a search for lower electronic states, 3 runs (64 to 74 atoms): 12 to 227 s each on 16 vCPUs (AMD EPYC, Intel Xeon).", "r²SCAN+rVV10 single point on a slab in our DFT code, with a search for lower electronic states, 2 runs (64 to 74 atoms): 55 to 151 s each on 16 vCPUs (AMD EPYC, Intel Xeon).", "optB88-vdW single point on a slab in our DFT code, with a search for lower electronic states, 2 runs (64 to 74 atoms): 19 to 105 s each on 16 vCPUs (AMD EPYC, Intel Xeon).", "RPBE single point on a slab in our DFT code, with a search for lower electronic states, 2 runs (64 to 74 atoms): 16 to 24 s each on 16 vCPUs (AMD EPYC).", "searches for saddles and their ends with a learned potential, and not DFT (74 atoms): 17 s on one shared H100.", "rev-vdW-DF2 force constants of an adsorbate by finite differences in our DFT code, 2 runs (74 atoms): 314 to 627 s each on 16 vCPUs (AMD EPYC, Intel Xeon)."]}